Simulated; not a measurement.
{"formula": "Ni5AuSe8", "space_group": "F-43m", "property": "orbital make-up of the electronic states", "method": {"name": "r²SCAN, with Löwdin's projections of the states", "program": "our DFT code", "known_error": "In our tests on 61 crystals, our DFT code and VASP agreed within 0.05 eV on a centre and 1 point on a share nine times in ten, but another choice of orbitals often changes a share by 10 to 60% of itself, and typically moves a centre by 0.1 eV, or by 0.3 for an early metal's d and 0.7 for a metal's p."}, "notes": ["Our DFT code projects the states on free atoms' orbitals, made orthogonal by Löwdin's method, and our own script averages over energy, so counts and shares are approximate.", "A shell's centre is the mean energy of the middle 80% of its filled states, over all its element's atoms, and its marks are the means around their 10% and 90% points. Its count includes its share of the bonds, so a formally empty shell has one too.", "Energies are from the Fermi level, and states are counted down to −12 eV, or −17 for Se 4p. A shell may have gaps between its marks, so its centre is a mean and needn't be a level. Weight in a distant band can pull a mark far out, and the centre too.", "Densities of states are of both spins, and are converged to about 5%, except beside narrow peaks and in dips. Those at the Fermi level are averaged over about 0.1 eV, so beside a steep edge they take in its tail.", "The rest of the states lies in shells that aren't named, such as most elements' outer s, or in no orbital, as between the atoms. Most metals' empty p shells aren't projected on, so their neighbours' counts and shares take in part of that weight.", "These states are calculated without spin–orbit coupling, which would split Au 5d and Se 4p.", "The remaining notes are on the crystal's structure and ground state.", "Without a U, r²SCAN can turn an insulating sulfide or selenide with moments into a metal, as r²SCAN did GaV₄S₈ in our tests, though most such metals had no gap in HSE06 either.", "r²SCAN can give a metal moments that are too large, or that the real one lacks, and can choose the wrong order."], "values": {"filled_shells": {"Ni 3d": {"electrons_per_atom": 8.6, "centre_eV": -2.62, "lower_mark_eV": -4.5, "upper_mark_eV": -1.2}, "Au 5d": {"electrons_per_atom": 9.5, "centre_eV": -4.72, "lower_mark_eV": -6.3, "upper_mark_eV": -2.4}, "Se 4p": {"electrons_per_atom": 4.5, "centre_eV": -3.97, "lower_mark_eV": -6.4, "upper_mark_eV": -1.1}}, "states_at_the_fermi_level_per_eV_per_atom": 0.54, "mean_states_per_eV_per_atom_in_ranges_from_the_fermi_level": {"−1.5 to 0 eV": 0.55, "−0.3 to 0 eV": 0.43, "0 to 0.3 eV": 0.64, "0 to 1.5 eV": 0.66}, "shares_at_the_fermi_level_percent": {"Se 4p": 54, "Ni 3d": 37, "Au 5d": 3, "the rest": 6}, "states_at_the_fermi_level_per_eV_per_atom_of_its_element": {"Ni 3d": 0.57, "Au 5d": 0.21, "Se 4p": 0.51}}, "structure": {"cell": {"a": 10.157}, "sites": [["Ni", "4a", 0, 0, 0], ["Ni", "16e", 0.6258, 0.6258, 0.6258], ["Au", "4c", 0.25, 0.25, 0.25], ["Se", "16e", 0.3908, 0.3908, 0.3908], ["Se", "16e", 0.8663, 0.8663, 0.8663]], "relaxed_in": "r²SCAN", "starting_structure": "a calculated one from the Alexandria database"}, "ground_state": {"method": "r²SCAN", "program": "our DFT code", "energy_above_hull_meV_per_atom": 35, "magnetic_order": "ferrimagnetic"}, "notes_on_the_results": {"notes": ["Within 1.5 eV of the Fermi level the density of states, per eV and atom and averaged over about 0.1 eV, is highest (0.96) at the lower end of that range. Within 1.5 eV of the Fermi level it is lowest (0.31) at the upper end of that range."]}, "run_times": {"this_property": ["Our DFT code, r²SCAN single point with density of states (14 atoms, 6×6×6 k-mesh, 11×11×11 k-mesh for the density of states, spin-polarised): 63 s on 16 vCPUs (AMD EPYC)."]}}